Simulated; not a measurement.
{"formula": "Ba2LaTaO6", "space_group": "Fm-3m", "property": "relaxed structure and formation energy", "method": {"name": "r²SCAN", "program": "dft", "known_error": "On oxides and halides in our tests, it missed measured formation enthalpies by 0.07 eV per atom and volumes by 1% on average. Its competing phases and elements may have used any of our builds. Put on one zero, their energies agreed within 0.13 meV per atom in nine of ten, but about one magnetic run in fifty ended in another state."}, "notes": ["A learned potential took the relaxation's first steps, and DFT finished it. No distortion of lower symmetry was looked for, except any that an order of spins or orbitals brings, so the crystal may be unstable against one.", "The values with spin–orbit coupling rest on a further run, with no atom moved. All the others leave it out.", "The hull is built from a list of measured and predicted phases of these elements, in the same method. Most of those were relaxed by a learned potential and then loosely by DFT, which in a few left the potential's cell as it was.", "In our tests the cohesive energies of 22 transition metals missed by 0.4 eV per atom on average, and a compound carries its elements' errors in proportion.", "The formation energy is relative to bcc Ba, double hcp La, bcc Ta and O₂ molecules.", "In a wide-gap oxide of Ti, V, Nb, Ta, Mo or W, the gap in r²SCAN is typically 0 to 15% below the measured edge of absorption, by our tests."], "structure": {"cell": {"a": 8.697}, "sites": [["Ba", "8c", 0.25, 0.25, 0.25], ["La", "4a", 0, 0, 0], ["Ta", "4b", 0.5, 0.5, 0.5], ["O", "24e", 0.2711, 0, 0]], "relaxed_in": "r²SCAN", "before_relaxation": {"source": "a calculated one from the Open Quantum Materials Database", "space_group": "Fm-3m", "cell": {"a": 8.682}, "sites": [["Ba", "8c", 0.25, 0.25, 0.25], ["La", "4a", 0, 0, 0], ["Ta", "4b", 0.5, 0.5, 0.5], ["O", "24e", 0.2698, 0, 0]]}}, "values": {"formation_energy_eV_per_atom": -3.352, "energy_above_hull_meV_per_atom": 24, "cohesive_energy_eV_per_atom": 6.65, "band_gap_eV": 4.06, "gap_is_direct": true, "least_direct_gap_eV": 4.06, "density_g_per_cm3": 6.97, "volume_Å3_per_atom": 16.44, "magnetic_order": "none", "formation_energy_with_spin_orbit_eV_per_atom": -3.351, "band_gap_with_spin_orbit_eV": 3.98, "least_direct_gap_with_spin_orbit_eV": 3.98, "dimensions_of_bonding": 3, "is_polar": false, "nearest_neighbours_Å": {"Ta–O": 1.99, "La–O": 2.36, "Ba–O": 3.08}, "neighbours": {"Ba": "12 O at 3.08 Å [BaO₁₂ cuboctahedron]", "La": "6 O at 2.36 Å [LaO₆ octahedron]", "Ta": "6 O at 1.99 Å [TaO₆ octahedron]", "O": "1 Ta at 1.99 Å, 1 La at 2.36 Å and 4 Ba at 3.08 Å"}, "shortest_distances_of_other_pairs_Å": {"Ba–La": 3.77, "Ba–Ta": 3.77}, "lowest_mixture_of_other_formulas": [{"formula": "Ba4Ta2O9", "space_group": "P6_3/m", "share_of_atoms": 0.75, "formation_energy_eV_per_atom": -3.232, "structure_is_from": "the Materials Project"}, {"formula": "La2O3", "space_group": "P-3m1", "share_of_atoms": 0.25, "formation_energy_eV_per_atom": -3.683, "structure_is_from": "the Materials Project"}], "energy_above_that_mixture_meV_per_atom": -7}, "notes_on_the_results": {"notes": ["Through its 12 O, Ba shares faces with 6 Ba, 4 La and 4 Ta, and corners with 12 Ba. Through its 6 O, La shares faces with 8 Ba, and corners with 6 Ta. Through its 6 O, Ta shares faces with 8 Ba, and corners with 6 La.", "The crystal lies 24 meV per atom above another structure of this formula, one from the Materials Project in space group C2/m. That structure has a formation energy of −3.376 eV per atom and 16.2 Å³ per atom, and is listed with 10 atoms in its primitive cell. On its own mesh of k-points, that structure's gap is 4.2 eV in r²SCAN. The Materials Project or the COD lists a sample in that space group.", "No moments survive from a start with parallel spins.", "The band gap is direct, at Γ."]}, "run_times": {"relaxation_and_ground_state": ["The learned potential PET-MAD, first guess at the structure, which DFT may not use (10 atoms): 12 s on 4 vCPUs (AMD EPYC).", "r²SCAN single point, 3 runs (10 atoms): from 6 s (6×6×6 k-mesh) to 8 s (4×4×4 k-mesh, spin-polarised) on 4 vCPUs (AMD EPYC), summing to 21 s.", "r²SCAN relaxation (10 atoms, 4×4×4 k-mesh, 5 steps): 8 s on 4 vCPUs (AMD EPYC).", "r²SCAN single point with band energies, 2 runs (10 atoms, 4×4×4 k-mesh): 7 s (bands at 12 k-points) and 8 s (bands at 32 k-points) on 4 vCPUs (AMD EPYC).", "r²SCAN+SOC single point with band energies (10 atoms, 4×4×4 k-mesh, bands at 7 k-points): 15 s on 4 vCPUs (AMD EPYC).", "Together these used 4.7 vCPU-minutes."]}}